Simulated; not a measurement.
{"formula": "SrAlIrO6", "space_group": "P312", "property": "relaxed structure and formation energy", "method": {"name": "r²SCAN", "program": "our DFT code", "known_error": "On oxides and halides in our tests, it missed measured formation enthalpies by 0.07 eV per atom and volumes by 1% on average. Its competing phases and elements may have used one too. Put on one zero, their energies agreed within 0.13 meV per atom in nine of ten, but about one magnetic run in fifty ended in another state."}, "notes": ["A learned potential took the relaxation's first steps, and DFT finished it. No distortion of lower symmetry was looked for, except any that an order of spins or orbitals brings, so the crystal may be unstable against one.", "The values with spin–orbit coupling rest on a further run, with no atom moved and the spins started along c. All the others leave it out. In our tests on six compounds, our DFT code and VASP differed by 0.01 eV per atom on average in the coupling's effect on the formation energy.", "The hull is built from a list of measured and predicted phases of these elements, in the same method. Most of those were relaxed by a learned potential and then loosely by DFT, which in a few left the potential's cell as it was.", "In our tests the cohesive energies of 22 transition metals missed by 0.4 eV per atom on average, and a compound carries its elements' errors in proportion.", "The formation energy is relative to fcc Sr (ferromagnetic in r²SCAN, unlike the real metal; the moments lower that metal by about 8 meV per Sr atom), fcc Al, fcc Ir and O₂ molecules.", "Our list of phases has no other structure of this formula, so none was compared.", "Without a U, r²SCAN can turn an insulating oxide or halide with moments into a metal.", "The magnetic orders were compared without spin–orbit coupling, which is strong on Ir, and can change which is lowest.", "r²SCAN can give a metal moments that are too large, or that the real one lacks, and can choose the wrong order."], "caution": "Some of these results are doubtful; see the notes after them.", "values": {"formation_energy_eV_per_atom": -1.949, "energy_above_hull_meV_per_atom": 65, "cohesive_energy_eV_per_atom": 5.23, "band_gap_eV": 0.0, "states_at_fermi_level_per_eV_per_atom": 0.27, "unenhanced_sommerfeld_coefficient_mJ_per_K2_per_mol_of_atoms": 0.63, "density_g_per_cm3": 5.64, "volume_Å3_per_atom": 13.18, "magnetic_order": "antiferromagnetic", "kind_of_order_is_decided_in_this_method": true, "net_moment_μB_per_formula_unit": 0.0, "formation_energy_with_spin_orbit_eV_per_atom": -1.963, "band_gap_with_spin_orbit_eV": 0.0, "states_at_fermi_level_with_spin_orbit_per_eV_per_atom": 0.27, "dimensions_of_bonding": 3, "is_polar": false, "nearest_neighbours_Å": {"Al–O": 1.89, "Ir–O": 1.9, "Sr–O": 2.52}, "neighbours": {"Sr": "6 O at 2.52 Å [SrO₆ octahedron, angles 82 to 98°]", "Al": "6 O at 1.89 Å [AlO₆ octahedron, angles 80 to 97°]", "Ir": "6 O at 1.90 Å [IrO₆ octahedron, angles 80 to 97°]", "O": "1 Al at 1.89 Å, 1 Ir at 1.90 Å (Al–O–Ir 100°) and 1 Sr at 2.52 Å"}, "shortest_distances_of_other_pairs_Å": {"Al–Ir": 2.91, "Sr–Al": 3.97, "Sr–Ir": 3.97}, "lowest_mixture_of_other_formulas": [{"formula": "Sr4Ir6O19", "space_group": "I23", "share_of_atoms": 0.376, "formation_energy_eV_per_atom": -1.56, "structure_is_from": "Alexandria"}, {"formula": "SrAl12O19", "space_group": "P6_3/mmc", "share_of_atoms": 0.296, "formation_energy_eV_per_atom": -3.321, "structure_is_from": "the Materials Project"}, {"formula": "Sr3Ir2O9", "space_group": "Cm", "share_of_atoms": 0.233, "formation_energy_eV_per_atom": -1.89, "structure_is_from": "our own calculations"}, {"formula": "O2", "space_group": "C2/m", "share_of_atoms": 0.094, "formation_energy_eV_per_atom": -0.028, "structure_is_from": "the Materials Project"}], "energy_above_that_mixture_meV_per_atom": 65}, "structure": {"cell": {"a": 5.034, "c": 5.405}, "sites": [["Sr", "1a", 0, 0, 0], ["Al", "1d", "1/3", "2/3", 0.5], ["Ir", "1f", "2/3", "1/3", 0.5], ["O", "6l", 0.0004, 0.3786, 0.6941]], "relaxed_in": "r²SCAN", "before_relaxation": {"source": "a calculated one from the Alexandria database", "space_group": "P312", "cell": {"a": 5.096, "c": 5.455}, "sites": [["Sr", "1a", 0, 0, 0], ["Al", "1d", "1/3", "2/3", 0.5], ["Ir", "1f", "2/3", "1/3", 0.5], ["O", "6l", 0.0018, 0.3757, 0.6927]]}}, "repeats": [{"of": "relaxation and ground state", "report": ["VASP relaxed SrAlIrO₆ again in r²SCAN, from our DFT code's structure but with its own starting spins, with VASP's own PAW files and energies of the elements. Our DFT code's values are in brackets.", "It has space group P312, with a = 5.032 Å (5.034 Å), c = 5.406 Å (5.405 Å), and no atom shifted by more than 0.002 Å within the cell.", "Formation energy: −1.962 eV per atom (−1.949).", "Volume: 13.17 Å³ per atom (13.18).", "Gap: 0.00 eV (0.00).", "Net moment: 0.00 μB per formula unit (0.00).", "Largest site moment: 0.72 μB (0.70).", "Magnetism: undecided, since the states that were compared may fill their orbitals differently. The results here are for the one that ends lowest, which is antiferromagnetic, with no net moment. Spins are opposed in 2/3 of the Ir–Ir pairs at 5.03 Å and in all at 5.41 Å. The spins form alternating (101) layers, 3.4 Å apart. The moments within atomic spheres, whose radii are about 0.4 of each atom's shortest bond and so grow with it, are Ir ±0.72; O ±0.15, ±0.11 and ±0.05 μB.", "This is the lowest state found from ten collinear starts. On the structure relaxed from parallel spins, rougher runs with fewer k-points give the states these energies in meV per Ir, by the share of Ir–Ir pairs that are opposed: this order (2/3 at 5.03 Å and all at 5.40 Å), −22; 2/3 at 5.03 Å and half at 5.40 Å, −21; 2/3 at 5.03 Å and none at 5.40 Å, −20; none at 5.03 Å and all at 5.40 Å, −1.4; parallel, 0. With each relaxed and with the full k-points, this state lies 21 meV per Ir below parallel spins. The list leaves out the state without moments, which lies at +143.", "This order drops a symmetry axis through the Ir ions, whose partly filled d level can then take a filling of its orbitals that parallel spins may have missed. So its difference from parallel spins may not be a coupling of the spins and isn't counted as one, and the order is in doubt.", "This order strains the crystal by up to 0.6% and shifts atoms by up to 0.02 Å, which is averaged out in the structure above."], "run_times": {"this_calculation": ["The learned potential PET-OMat, finite-difference Hessian to precondition DFT's relaxation, 5 runs: from 7 s (9 atoms) to 14 s (18 atoms) on 4 vCPUs, summing to 54 s."]}}], "notes_on_the_results": {"notes": ["The states at the Fermi level are averaged over about 0.1 eV. Its bands overlap so little that this average may be what gives it most of them, so they and the Sommerfeld coefficient are only rough.", "Through its 6 O, Sr shares corners with 6 Al and 6 Ir. Through its 6 O, Al shares edges with 3 Ir, and corners with 6 Sr. Through its 6 O, Ir shares edges with 3 Al, and corners with 6 Sr.", "In its magnetic order, a distortion strains the crystal by up to 0.7% and shifts atoms by up to 0.02 Å, which is averaged out in the structure that is given.", "Any gap is under 0.05 eV, as the valence and conduction bands touch or nearly do.", "With spin–orbit coupling any gap is at most 0.01 eV."]}, "run_times": {"relaxation_and_ground_state": ["The learned potential PET-MAD, first guess at the structure, which DFT may not use (9 atoms): 12 s on 4 vCPUs (AMD EPYC).", "Our DFT code, r²SCAN single point, 9 runs: from 12 s (9 atoms, 6×6×6 k-mesh, light settings) to 22 s (18 atoms, 108 k-points, spin-polarised, light settings) on 4 vCPUs (AMD EPYC), summing to 2.1 min.", "Our DFT code, r²SCAN single point, 8 runs (spin-polarised): from 10 s (18 atoms, 96 k-points, light settings) to 44 s (18 atoms, 360 k-points) on 16 vCPUs (AMD EPYC), summing to 2.6 min.", "Our DFT code, r²SCAN relaxation, 4 runs (spin-polarised): from 12 s (9 atoms, 448 k-points, 6 steps) to 72 s (9 atoms, 300 k-points, 14 steps) on 16 vCPUs (AMD EPYC), summing to 2.6 min.", "Our DFT code, r²SCAN single point with band energies, 2 runs (18 atoms, 360 k-points, spin-polarised): 31 s (bands at 16 k-points) and 65 s (bands at 264 k-points) on 16 vCPUs (AMD EPYC).", "Our DFT code, r²SCAN single point with density of states (18 atoms, 90 k-points, 720-point k-mesh for the density of states, spin-polarised): 32 s on 16 vCPUs (AMD EPYC).", "Our DFT code, r²SCAN+SOC single point with density of states (18 atoms, 90 k-points, 720-point k-mesh for the density of states): 3.7 min on 16 vCPUs (AMD EPYC).", "Our DFT code, r²SCAN+SOC single point with band energies (18 atoms, 90 k-points, bands at 12 k-points): 1.8 min on 16 vCPUs (AMD EPYC).", "Together these used 3.6 vCPU-hours."]}}